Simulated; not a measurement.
{"formula": "VFeB", "space_group": "Pmma", "property": "plasma frequency and Fermi velocity", "method": {"name": "r²SCAN", "program": "The DFT code and BoltzTraP2 26.3.1", "known_error": "In our tests on 28 metals, its plasma frequencies missed the measured ones by 13% in the median and were mostly too high, most of all in the magnets Fe and FeSn, at 1.7 and 2.6 times the measured."}, "notes": ["BoltzTraP2 interpolated the bands from 548 irreducible k-points. The sums over the Fermi surface are at 300 K, without spin–orbit coupling. The plasma frequency is Drude's, unscreened. All electrons are taken to have one mean free path λ, which isn't calculated. Correlations that make electrons heavier are left out.", "These are the figures of the magnetic order that is given, and can change much with that order.", "The remaining notes are on the crystal's structure and ground state.", "r²SCAN puts the magnetic metals Cr, Fe and Co too low in energy beside many of their compounds, so one that has been made can seem unstable, most of all where that element is among its competing phases.", "A non-collinear magnetic order, of which none was calculated, may be lower.", "r²SCAN can give a metal moments that are too large, or that the real one lacks, and can choose the wrong order."], "values": {"plasma_frequency_eV": 2.21, "rms_fermi_velocity_1e5_m_per_s": 1.74, "resistivity_times_mean_free_path_1e-16_ohm_m2": 20.0, "lowest_plasma_frequency_eV": 1.33, "highest_plasma_frequency_eV": 3.1, "resistivity_times_mean_free_path_along_best_axis_1e-16_ohm_m2": 10.9, "resistivity_times_mean_free_path_along_worst_axis_1e-16_ohm_m2": 46.3}, "structure": {"cell": {"a": 9.907, "b": 2.981, "c": 5.78}, "sites": [["V", "2e", 0.25, 0, 0.146], ["V", "4i", 0.045, 0, 0.7687], ["Fe", "2f", 0.25, 0.5, 0.8019], ["Fe", "4j", 0.1234, 0.5, 0.4249], ["B", "2e", 0.25, 0, 0.5515], ["B", "4j", 0.086, 0.5, 0.0522]], "relaxed_in": "r²SCAN", "starting_structure": "a calculated one from the Alexandria database"}, "ground_state": {"method": "r²SCAN", "program": "dft", "energy_above_hull_meV_per_atom": 115, "magnetic_order": "antiferromagnetic"}, "notes_on_the_results": {"notes": ["The plasma frequency is 3.10 eV along b, 1.83 along c and 1.33 along a, with a root mean square of 2.21. On their own k-mesh, these sums have 0.58 states per eV and atom at the Fermi level.", "The resistivity times λ is 10.9 × 10⁻¹⁶ Ω m² along b, 27.3 along c and 46.3 along a, with a harmonic mean of 20.0."]}, "run_times": {"this_property": ["r²SCAN single point with band energies, 6 runs (18 atoms, 520 k-points, spin-polarised): from 53 s (bands at 91 k-points) to 2.1 min (bands at 320 k-points) on 16 vCPUs (Intel Xeon), summing to 10 min.", "BoltzTraP2, band interpolation and Boltzmann transport, 3 runs (18 atoms, 18 bands): from 4 s (216 irreducible k-points) to 5 s (548 irreducible k-points) on 4 vCPUs (AMD EPYC), summing to 14 s.", "Together these used 2.8 vCPU-hours."]}}